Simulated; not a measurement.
{"formula": "MnTiO3", "space_group": "R-3", "property": "the optical frequencies, with the atoms that move in each", "method": {"name": "lattice dynamics at Γ, starting from the crystal as relaxed in PBE+D3", "program": "our DFT code", "run_in": "PBE+D3", "as_run": ["Our DFT code calculated the vibrations at Γ by perturbation theory in PBE+D3, for the relaxed crystal, in its magnetic order."], "in_general": "The harmonic frequencies at the zone centre of the primitive cell are calculated in the ground state's own method and magnetic order, for a metal or an insulator. They leave out the longitudinal shift, anharmonicity and the rest of the zone, so they can't show that a crystal is stable. Against 15 or more crystals' measurements, r²SCAN's and HSE06's highest frequency was typically 2 or 3% off, more if soft. Our DFT code gives the force constants, or VASP the forces on displaced atoms, from which our own scripts take them. The scripts impose the crystal's symmetry and the acoustic sum rule, and find the modes."}, "notes": ["Our DFT code calculated the vibrations at Γ by perturbation theory in PBE+D3, for the relaxed crystal, in its magnetic order."], "caution": "Some of these results are doubtful; see the notes after them.", "values": {"lowest_optical_vibration_at_Γ_in_cm⁻¹": 138, "highest_vibration_at_Γ_without_the_longitudinal_shift_in_cm⁻¹": 632}, "structure": {"cell": {"a": 5.141, "c": 14.307}, "sites": [["Mn", "6c", 0, 0, 0.1378], ["Ti", "6c", 0, 0, 0.3528], ["O", "18f", 0.0139, 0.3721, 0.9225]], "relaxed_in": "PBE+D3", "starting_structure": "a measured one from the Crystallography Open Database"}, "notes_on_the_results": {"notes": ["Optical vibrations at Γ in cm⁻¹, each with the element that has the largest share of its kinetic energy: 138 (92% Mn), 166 (×2, 83% Mn), 172 (53% Mn), 192 (×2, 53% Mn), 219 (90% Ti), 241 (×2, 83% O), 269 (×2, 67% O), 310 (×2, 50% Ti), 342 (99% O), 350 (71% O), 378 (×2, 90% O), 444 (×2, 70% O), 445 (99% O), 449 (59% O), 487 (×2, 86% O), 566 (×2, 86% O), 617 (99% O), 632 (94% O). In a polar crystal these are the transverse frequencies.", "Each element's frequency in cm⁻¹, if one of its atoms moved in every primitive cell, all in step, with the other atoms held, as a root mean square over sites and directions: Mn 178, Ti 321 and O 414. The root mean square of all the frequencies at Γ, with the three acoustic ones as zero, is 360 cm⁻¹."], "on_the_method": {"caveats": ["D3's coefficients change steeply with this crystal's size, which may have given it a false cell, energy, modulus or magnetic order."]}}, "run_times": {"this_calculation": ["Our DFT code, PBE+D3 DFPT Γ-point phonons with their ground state (10 atoms, 162 k-points, spin-polarised): 4.0 min on 16 vCPUs (AMD EPYC)."]}}